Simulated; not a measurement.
{"formula": "CuAu4Al", "space_group": "Cmmm", "property": "Mössbauer parameters", "of": {"nucleus": "197Au"}, "method": {"name": "r²SCAN", "program": "dft", "known_error": "Those of linear gold(I) were 11 to 38% too small, and those of square-planar gold(III) up to 1.9 mm/s off, most of all where the measured one is near zero."}, "notes": ["Spin–orbit coupling is left out, which can move the gradients at and beside Au. In our tests it moved some heavy elements' by next to nothing, and Bi's in Bi₂Se₃ by over half.", "Where the asymmetry is near 1, the signs and Vzz's axis say little.", "The line was fitted to shifts from −1.47 to +2.45 mm/s, so one outside that range may be further off."], "caution": "Some of these results are doubtful; see the notes after them.", "values": {"sites": {"Au1": {"isomer_shift_mm_per_s": null, "quadrupole_splitting_mm_per_s": 1.06, "Vzz_1e21_V_per_m2": 9.49, "asymmetry": 0.6, "Vzz_axis": "along b"}, "Au2": {"isomer_shift_mm_per_s": null, "quadrupole_splitting_mm_per_s": 1.35, "Vzz_1e21_V_per_m2": 11.9, "asymmetry": 0.65, "Vzz_axis": "along b"}, "Au3": {"isomer_shift_mm_per_s": null, "quadrupole_splitting_mm_per_s": 0.65, "Vzz_1e21_V_per_m2": 5.56, "asymmetry": 0.8, "Vzz_axis": "along b"}, "Au4": {"isomer_shift_mm_per_s": null, "quadrupole_splitting_mm_per_s": 0.48, "Vzz_1e21_V_per_m2": 4.5, "asymmetry": 0.05, "Vzz_axis": "along c"}, "Au5": {"isomer_shift_mm_per_s": null, "quadrupole_splitting_mm_per_s": 0.8, "Vzz_1e21_V_per_m2": 6.71, "asymmetry": 0.91, "Vzz_axis": "along b"}}}, "structure": {"cell": {"a": 4.065, "b": 25.225, "c": 4.01}, "sites": [["Cu", "4i", 0, 0.286, 0], ["Au", "2a", 0, 0, 0], ["Au", "2c", 0.5, 0, 0.5], ["Au", "4i", 0, 0.1324, 0], ["Au", "4j", 0, 0.2135, 0.5], ["Au", "4j", 0, 0.3671, 0.5], ["Al", "4j", 0, 0.0679, 0.5]], "relaxed_in": "r²SCAN", "starting_structure": "a calculated one from the Alexandria database"}, "ground_state": {"method": "r²SCAN", "program": "dft", "energy_above_hull_meV_per_atom": 62, "magnetic_order": "none"}, "notes_on_the_results": {"notes": ["The parameters are for atoms at rest. Velocities are for the γ ray of 77.3 keV. The splitting has the sign of eQVzz, for the ground level's tabulated quadrupole moment Q of +547 mb (Stone, IAEA, INDC(NDS)-0833, 2021). A site's number counts its element's sites in the structure's order.", "At Au1 the isomer shift comes out as +3.42 mm/s.", "At Au1, a coarser mesh of k-points changes the quadrupole splitting by 0.09 mm/s.", "At Au2 the isomer shift comes out as +3.26 mm/s.", "At Au2, a coarser mesh of k-points changes the quadrupole splitting by 0.08 mm/s.", "At Au3 the isomer shift comes out as +2.06 mm/s.", "At Au3, a coarser mesh of k-points changes the quadrupole splitting by 0.04 mm/s.", "At Au4 the isomer shift comes out as +0.95 mm/s.", "At Au4, a coarser mesh of k-points changes the quadrupole splitting by 0.07 mm/s.", "At Au5 the isomer shift comes out as +1.93 mm/s.", "At Au5, a coarser mesh of k-points changes the quadrupole splitting by 0.09 mm/s.", "By Löwdin's projections in the DFT code, Au1's d orbitals hold 9.66 electrons, and dxy + dx²−y² − (dxz + dyz)/2 − dz² is +0.01, with z along the axis of Vzz; Au2's d orbitals hold 9.66 electrons, and dxy + dx²−y² − (dxz + dyz)/2 − dz² is +0.01, with z along the axis of Vzz; Au5's d orbitals hold 9.70 electrons, and dxy + dx²−y² − (dxz + dyz)/2 − dz² is 0.00, with z along the axis of Vzz. These counts move charge from anions to cations, so they compare only between sites with like neighbours, and to about 0.03 electron. A positive imbalance makes Vzz more positive, but uneven p orbitals, which aren't counted, often outweigh it.", "The isomer shift is against a source in Pt, from the density at the nucleus by a straight line that is fitted to the measured shifts of 12 sites. It misses those by nearly a fifth of their range, so the shift isn't given as a value."]}, "run_times": {"this_property": ["r²SCAN single point with electric field gradients (12 atoms, 960 k-points): 2.6 min on 4 vCPUs (Intel Xeon).", "r²SCAN single point with electric field gradients on a coarser k-mesh as a check (12 atoms, 528 k-points): 65 s on 4 vCPUs (Intel Xeon).", "r²SCAN single point (12 atoms, 528 k-points): 9 s on 16 vCPUs (AMD EPYC).", "Together these used 17 vCPU-minutes."]}}